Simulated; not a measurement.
{"formula": "Ca2PdO4", "space_group": "Pbam", "property": "point defect", "of": {"defect": "Ca on Pd's site"}, "method": {"name": "HSE06 supercell at one k-point, with the atoms held where r²SCAN left them after a search in PBEsol, and corrected for its size", "program": "VASP 6.6.1, with our DFT code for the band gap and the permittivities, and pydefect 0.10.1 for the correction", "known_error": "This sort of defect wasn't checked systematically, but donors' levels deeper than 0.1 eV were 0.3 eV from measured ones on average, and anion vacancies' 0.5 eV; it binds localised holes less deeply than our study in r²SCAN, by up to 2 eV in the widest gaps."}, "notes": ["Charges from 0 to −2 were calculated, in a supercell of 84 atoms whose images lie 11.0 Å apart. There, at one mean-value k-point, away from Γ, VASP relaxed nine defect structures with PBEsol, and then, with r²SCAN, the best at each charge that the defect held. A relaxation stops, often at its first step in the second functional, once it is predicted to gain under 4 meV more in the first or 8 meV in the second, and that gain is counted. One that runs out of steps may have up to 50 meV left. The size correction (after Kumagai and Oba) uses a static permittivity of 11.3 to 13.7 by axis.", "This Ca has no valence electron left to give once the defect's charge is −2, so at 0 the further holes are on the host's atoms. Only the nearest neighbours are listed, so longer bonds may be left out.", "In such a compound of Pd, HSE06's gap may be too wide as well as too narrow, and the levels' depths err with it."], "caution": "Some of these results are doubtful; see the notes after them.", "structure": {"cell": {"a": 5.756, "b": 9.422, "c": 3.204}, "sites": [["Ca", "4g", 0.0825, 0.3151, 0], ["Pd", "2b", 0, 0, 0.5], ["O", "4g", 0.213, 0.0488, 0], ["O", "4h", 0.1334, 0.8029, 0.5]], "relaxed_in": "r²SCAN", "starting_structure": "a calculated one from the Open Quantum Materials Database"}, "values": {"host_band_gap_eV": 2.44, "stable_charges": [0, -1, -2], "further_charges_may_be_stable": true, "transition_levels": [{"charges": "0/-1", "above_valence_band_eV": null, "below_conduction_band_eV": null}, {"charges": "-1/-2", "above_valence_band_eV": 0.82, "below_conduction_band_eV": 1.62}]}, "ground_state": {"method": "r²SCAN", "program": "our DFT code", "energy_above_hull_meV_per_atom": 0, "magnetic_order": "none"}, "notes_on_the_results": {"notes": ["VASP then ran HSE06 on three of the defect's structures and on the perfect cell, with the atoms held. Those are the states that were stable in r²SCAN or might become so, and the hybrid hasn't tested any other charge. The valence-band top is the perfect cell's highest level, moved by r²SCAN's step from its k-point to the true top, and the gap of 2.4 eV is HSE06's by our DFT code.", "A carrier that is widely spread in r²SCAN isn't shown to be localised in the hybrid. In so small a cell its exchange with itself and the size correction then make its level too deep, so that isn't settled. In our tests such acceptors came out 0.15 to 0.35 eV deeper than measured.", "As the Fermi level rises through the gap, the defect's charge goes from 0 to −1, then −2. (0/−1) isn't settled, and came out 0.08 eV above the valence-band top and 2.36 eV below the conduction-band bottom. (−1/−2) lies 0.82 eV above the valence-band top and 1.62 eV below the conduction-band bottom. No positive state was found to be stable in the gap.", "Counting from the valence-band top, the study from r²SCAN's energies, in the same gap, has (0/−1) not settled; (−1/−2) at 0.76 eV. That study's energy at a charge of −1 isn't plain r²SCAN's, whose self-interaction tends to spread a carrier. The trapped hole's energy is taken from its orbital, as calculated in the same structure without that carrier.", "At a charge of −2, it has 6 O at 2.21 to 2.36 Å, where Pd had 6 O at 2.01 to 2.07 Å. At a charge of −1, with one unpaired electron and 39% of the atoms' spin on one O, it has 6 O at 2.20 to 2.41 Å, where Pd had 6 O at 2.01 to 2.07 Å. At a charge of 0, it has 6 O at 2.12 to 2.43 Å, where Pd had 6 O at 2.01 to 2.07 Å, and lies 0.4 Å off the site, and one O atom has moved 0.9 Å off its site, and two O have formed a bond of 1.53 Å.", "With self-interaction taken out, the study in r²SCAN traps a hole 0.76 eV from the valence-band top, at a charge of −1. Methods can differ by half an eV or more on such a carrier, even on one structure.", "No run was made at a positive charge, since the search stops where PBEsol shows no level of the defect's own for more holes, so such a state isn't ruled out.", "The remaining notes are on the crystal's structure and ground state.", "In our tests on compounds of Rh, Ir, Pd, Pt or Au with oxygen or a halogen, so narrow a gap in r²SCAN was typically 45 to 65% narrower than HSE06's, which may itself be too wide."]}, "run_times": {"this_property": ["Our DFT code, r²SCAN single point (14 atoms, 60 k-points): 8 s on 4 vCPUs (AMD EPYC).", "Our DFT code, HSE06 single point with band energies (14 atoms, 135 k-points, bands at 3 k-points): 88 s on 16 vCPUs (AMD EPYC).", "Our DFT code, r²SCAN single point with band energies (14 atoms, 135 k-points, bands at 4 k-points): 10 s on 4 vCPUs (AMD EPYC).", "Our DFT code, r²SCAN DFPT Γ-point phonons, permittivity and Born charges with their ground state (14 atoms, 120 k-points, further k-points of its own for the field's response): 54 s on 16 vCPUs (AMD EPYC).", "pydefect, finite-size charge corrections, 16 runs: 2 to 3 s each on 4 vCPUs, summing to 35 s.", "Its runs, timed or not, include those on the perfect crystal, and the semilocal search for the defect's structures."]}}